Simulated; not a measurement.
{"formula": "AcMo(BO3)2", "space_group": "R-3", "property": "band gap", "method": {"name": "HSE06, without phonons or spin–orbit coupling", "program": "dft", "known_error": "In our one test on a magnet of a 4d or 5d metal HSE06's gap was about 2 eV wider than the measured one, and in 44 magnetic insulators of 3d metals it missed by 0.7 eV on average."}, "notes": ["The least direct gap is taken within one spin.", "Excitations within a partly filled d shell can absorb light far below this gap.", "Spin–orbit coupling, which is left out, may change this gap.", "An atomic sphere holds only a third to three quarters of a 4d or 5d ion's spin.", "Coordinates of k are in the reciprocal axes of the conventional cell.", "The remaining notes are on the crystal's structure and ground state.", "The gap in r²SCAN+U may be too narrow, but a U on Mo or W can also open a gap in a crystal that is really a metal.", "r²SCAN+U can choose the wrong magnetic order, or give one to a crystal that really has none."], "caution": "Some of these results are doubtful; see the notes after them.", "structure": {"cell": {"a": 5.048, "c": 16.923}, "sites": [["Ac", "3a", 0, 0, 0], ["Mo", "3b", 0, 0, 0.5], ["B", "6c", 0, 0, 0.239], ["O", "18f", 0.0401, 0.422, 0.909]], "relaxed_in": "r²SCAN+U (U = 2.7 eV on Mo)", "starting_structure": "a calculated one from the Alexandria database"}, "values": {"band_gap_eV": 3.74, "gap_type": "between opposite spins", "valence_top_at": "zone-boundary point k = (0.5, 0, 0.5)", "conduction_bottom_at": "zone-boundary point k = (0, 0.5, 1)", "least_direct_gap_eV": 4.19, "least_direct_gap_at": "zone-boundary point k = (0, 0.5, 1)", "band_gap_with_spin_orbit_eV": null, "sizes_of_the_largest_moments_within_atomic_spheres_μB": {"Mo": 1.79}}, "ground_state": {"method": "r²SCAN+U", "program": "dft", "energy_above_hull_meV_per_atom": 26, "band_gap_eV": 4.0, "band_gap_with_spin_orbit_eV": 4.0, "magnetic_order": "ferromagnetic", "kind_of_order_is_decided_in_this_method": false}, "notes_on_the_results": {"notes": ["The valence top is in the majority spin, and the conduction bottom in the other.", "HSE06 can hold up moments and open a false gap in a compound of a 4d or 5d metal that is really a metal, as many ruthenates and molybdates are.", "HSE06 with spin–orbit coupling isn't set up here for magnets. The change that the coupling makes in r²SCAN+U would leave a gap of 3.73 eV, but what it does to this partly filled shell there needn't hold in HSE06.", "The remaining notes are on the crystal's structure and ground state.", "The magnetic order is undecided, since the lowest states are too close to rank with confidence.", "The gap depends on the order: in r²SCAN+U and on the same k-points, another state, with opposed spins and no net moment, has a gap that is 0.22 eV wider."]}, "run_times": {"this_property": ["HSE06 single point with band energies (10 atoms, 50 k-points, bands at 3 k-points, spin-polarised): 22 s on 16 vCPUs (AMD EPYC).", "PBEsol+U single point (10 atoms, 25 k-points, spin-polarised): 5 s on 4 vCPUs (AMD EPYC).", "HSE06 single point (10 atoms, 50 k-points, spin-polarised): 17 s on 16 vCPUs (Intel Xeon).", "Together these used 11 vCPU-minutes."]}}